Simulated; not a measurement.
{"formula": "RuRhP", "space_group": "Pnma", "property": "plasma frequency and Fermi velocity", "method": {"name": "r²SCAN", "program": "The DFT code and BoltzTraP2 26.3.1", "known_error": "In our tests on 28 metals, its plasma frequencies missed the measured ones by 13% in the median and were mostly too high, most of all in the magnets Fe and FeSn, at 1.7 and 2.6 times the measured."}, "notes": ["BoltzTraP2 interpolated the bands from 1504 irreducible k-points. The sums over the Fermi surface are at 300 K, without spin–orbit coupling. The plasma frequency is Drude's, unscreened. All electrons are taken to have one mean free path λ, which isn't calculated. Correlations that make electrons heavier are left out."], "structure": {"cell": {"a": 6.103, "b": 3.855, "c": 6.769}, "sites": [["Ru", "4c", 0.1443, 0.25, 0.0698], ["Rh", "4c", 0.0429, 0.25, 0.6581], ["P", "4c", 0.2696, 0.25, 0.384]], "relaxed_in": "r²SCAN", "starting_structure": "a calculated one from the Alexandria database"}, "values": {"plasma_frequency_eV": 1.98, "rms_fermi_velocity_1e5_m_per_s": 2.08, "resistivity_times_mean_free_path_1e-16_ohm_m2": 29.1, "lowest_plasma_frequency_eV": 1.91, "highest_plasma_frequency_eV": 2.08, "resistivity_times_mean_free_path_along_best_axis_1e-16_ohm_m2": 28.0, "resistivity_times_mean_free_path_along_worst_axis_1e-16_ohm_m2": 30.5}, "ground_state": {"method": "r²SCAN", "program": "dft", "energy_above_hull_meV_per_atom": 88, "magnetic_order": "none"}, "notes_on_the_results": {"notes": ["The plasma frequency is 2.08 eV along c, 1.93 along b and 1.91 along a, with a root mean square of 1.98. On their own k-mesh, these sums have 0.46 states per eV and atom at the Fermi level.", "The resistivity times λ is 28.0 × 10⁻¹⁶ Ω m² along c, 28.7 along b and 30.5 along a, with a harmonic mean of 29.1."]}, "run_times": {"this_property": ["r²SCAN single point with band energies, 8 runs (12 atoms, 280 k-points): from 10 s (bands at 225 k-points) to 53 s (bands at 320 k-points) on 16 vCPUs (Intel Xeon), summing to 3.2 min.", "BoltzTraP2, band interpolation and Boltzmann transport, 4 runs (12 atoms): from 4 s (8 bands, 90 irreducible k-points) to 16 s (10 bands, 1,504 irreducible k-points) on 4 vCPUs, summing to 30 s.", "Together these used 53 vCPU-minutes."]}}